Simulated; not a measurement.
{"formula": "CsCaF3", "space_group": "Pm-3m", "property": "elastic stiffness", "method": {"name": "r²SCAN, from the stresses under strains of about 1% with the atoms relaxed, at 0 K", "program": "dft", "known_error": "In our tests of r²SCAN on semiconductors and insulators without moments, the bulk modulus was typically 6% from the measured one (167 crystals), and the shear modulus 4%, mostly too high (57)."}, "notes": ["The constants are the independent ones, in Voigt's notation.", "The first three moduli are a polycrystal's, as Hill's means of Reuss's and Voigt's bounds, and they give the sound speeds and the Debye temperature. The hydrostatic bulk modulus is a single crystal's, in the limit of zero pressure. The minimum conductivity is Cahill's estimate of what vibrations alone would carry in the same solid fully disordered, at high temperature, and isn't the crystal's.", "An elastically stable crystal can still have unstable vibrations.", "The remaining notes are on the crystal's structure and ground state.", "The gap of a halide in r²SCAN is typically 25 to 35% too narrow, by our tests."], "structure": {"cell": {"a": 4.517}, "sites": [["Cs", "1a", 0, 0, 0], ["Ca", "1b", 0.5, 0.5, 0.5], ["F", "3c", 0, 0.5, 0.5]], "relaxed_in": "r²SCAN", "starting_structure": "a calculated one from the Materials Project"}, "values": {"bulk_modulus_GPa": 55.0, "shear_modulus_GPa": 30.7, "young_modulus_GPa": 77.6, "poisson_ratio": 0.26, "elastically_stable": true, "elastic_constants_GPa": {"C11": 111, "C12": 27.1, "C44": 24.9}, "density_g_per_cm3": 4.14, "hydrostatic_bulk_modulus_GPa": 55.0, "bulk_modulus_bounds_GPa": [55.0, 55.0], "shear_modulus_bounds_GPa": [29.7, 31.7], "universal_anisotropy_index": 0.34, "bulk_over_shear_modulus": 1.79, "young_moduli_along_x_y_z_GPa": [100, 100, 100], "linear_compressibilities_along_x_y_z_per_TPa": [6.06, 6.06, 6.06], "longitudinal_sound_speed_km_per_s": 4.81, "transverse_sound_speed_km_per_s": 2.72, "mean_sound_speed_km_per_s": 3.03, "debye_temperature_K": 341, "minimum_lattice_thermal_conductivity_W_per_m_K": 0.82}, "measured": ["The measured bulk modulus is 50.9 GPa, at room temperature, from the elastic constants (quoted by Vaitheeswaran et al., arXiv:1609.00541, 2016).", "The measured isotropic shear modulus is 30.6 GPa, at room temperature, from the elastic constants (quoted by Vaitheeswaran et al., Journal of Physics: Condensed Matter, 2016).", "The measured elastic constants are C₁₁ = 102 GPa, C₁₂ = 25.3 GPa and C₄₄ = 25.5 GPa, at room temperature (quoted by Vaitheeswaran et al., arXiv:1609.00541, 2016).", "Crystals usually soften as they warm, so a modulus that is measured at room temperature tends to lie below the true one at 0 K."], "ground_state": {"method": "r²SCAN", "program": "dft", "energy_above_hull_meV_per_atom": 0, "magnetic_order": "none"}, "run_times": {"this_property": ["r²SCAN relaxation in a fixed cell for the elastic constants, 2 runs (5 atoms, 256 k-points, 1 step): 8 to 9 s each on 4 vCPUs (AMD EPYC)."]}}